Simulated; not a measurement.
{"formula": "BaSrMgAg", "space_group": "F-43m", "property": "orbital make-up of the electronic states", "method": {"name": "r²SCAN, with Löwdin's projections of the states", "program": "our DFT code", "known_error": "In our tests on 61 crystals, our DFT code and VASP agreed within 0.05 eV on a centre and 1 point on a share nine times in ten, but another choice of orbitals often changes a share by 10 to 60% of itself, and typically moves a centre by 0.1 eV, or by 0.3 for an early metal's d and 0.7 for a metal's p."}, "notes": ["Our DFT code projects the states on free atoms' orbitals, made orthogonal by Löwdin's method, and our own script averages over energy, so counts and shares are approximate.", "A shell's centre is the mean energy of the middle 80% of its filled states, over all its element's atoms, and its marks are the means around their 10% and 90% points. Its count includes its share of the bonds, so a formally empty shell has one too.", "Energies are from the Fermi level, and states are counted down to −12 eV, or −17 for Ba 5p. A shell may have gaps between its marks, so its centre is a mean and needn't be a level. Weight in a distant band can pull a mark far out, and the centre too.", "Densities of states are of both spins, and are converged to about 5%, except beside narrow peaks and in dips. Those at the Fermi level are averaged over about 0.1 eV, so beside a steep edge they take in its tail.", "The rest of the states lies in shells that aren't named, such as most elements' outer s, or in no orbital, as between the atoms. Most metals' empty p shells aren't projected on, so their neighbours' counts and shares take in part of that weight.", "The empty d shells of Ba and Sr are projected on for the shares, and not for the counts.", "The d shells of Ba and Sr are wide enough to take in part of the neighbours' states, so their weight at the Fermi level can be too high.", "These states are calculated without spin–orbit coupling, which would split Ba 5p."], "structure": {"cell": {"a": 8.28}, "sites": [["Ba", "4a", 0, 0, 0], ["Sr", "4b", 0.5, 0.5, 0.5], ["Mg", "4c", 0.25, 0.25, 0.25], ["Ag", "4d", 0.75, 0.75, 0.75]], "relaxed_in": "r²SCAN", "starting_structure": "a calculated one from the Alexandria database"}, "values": {"filled_shells": {"Ba 5p": {"electrons_per_atom": 6.0, "centre_eV": -14.07, "lower_mark_eV": -14.1, "upper_mark_eV": -14.0}, "Ag 4d": {"electrons_per_atom": 9.9, "centre_eV": -4.47, "lower_mark_eV": -4.5, "upper_mark_eV": -4.4}}, "states_at_the_fermi_level_per_eV_per_atom": 0.91, "mean_states_per_eV_per_atom_in_ranges_from_the_fermi_level": {"−1.5 to 0 eV": 0.5, "−0.3 to 0 eV": 0.92, "0 to 0.3 eV": 0.83, "0 to 1.5 eV": 0.77}, "shares_at_the_fermi_level_percent": {"Ba 5d": 32, "Sr 4d": 30, "Ag 4d": 1, "the rest": 37}, "states_at_the_fermi_level_per_eV_per_atom_of_its_element": {"Ba 5d": 1.17, "Sr 4d": 1.08, "Ag 4d": 0.041}}, "ground_state": {"method": "r²SCAN", "program": "our DFT code", "energy_above_hull_meV_per_atom": 107, "magnetic_order": "none"}, "notes_on_the_results": {"notes": ["Within 1.5 eV of the Fermi level the density of states, per eV and atom and averaged over about 0.1 eV, is highest (0.97) at −0.30 eV. Within 1.5 eV of the Fermi level it is lowest (0.19) at the lower end of that range."]}, "run_times": {"this_property": ["Our DFT code, r²SCAN single point with density of states, 2 runs (4 atoms, 8×8×8 k-mesh, 14×14×14 k-mesh for the density of states): 31 s each on 4 vCPUs (Intel Xeon).", "Of these, the runs added for the analysis of the shells (methods run: r²SCAN) used 2.1 vCPU-minutes.", "Of these, the runs added for the analysis of the Fermi level (methods run: r²SCAN) used 2.1 vCPU-minutes.", "A calculation may also rest on runs that weren't added for it."]}}